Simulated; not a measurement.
{"formula": "CoPt12In3", "space_group": "P4/mmm", "property": "plasma frequency and Fermi velocity", "method": {"name": "r²SCAN", "program": "The DFT code and BoltzTraP2 26.3.1", "known_error": "In our tests on 28 metals, its plasma frequencies missed the measured ones by 13% in the median and were mostly too high, most of all in the magnets Fe and FeSn, at 1.7 and 2.6 times the measured."}, "notes": ["BoltzTraP2 interpolated the bands from 3570 irreducible k-points. The sums over the Fermi surface are at 300 K, without spin–orbit coupling. The plasma frequency is Drude's, unscreened. All electrons are taken to have one mean free path λ, which isn't calculated. Correlations that make electrons heavier are left out.", "These are the figures of the magnetic order that is given, and can change much with that order.", "The remaining notes are on the crystal's structure and ground state.", "r²SCAN puts the magnetic metals Cr, Fe and Co too low in energy beside many of their compounds, so one that has been made can seem unstable, most of all where that element is among its competing phases.", "r²SCAN can give a metal moments that are too large, or that the real one lacks, and can choose the wrong order."], "caution": "The crystal's structure or ground state is in some doubt; see the notes after the results.", "values": {"plasma_frequency_eV": 4.15, "rms_fermi_velocity_1e5_m_per_s": 3.56, "resistivity_times_mean_free_path_1e-16_ohm_m2": 11.2, "lowest_plasma_frequency_eV": 3.23, "highest_plasma_frequency_eV": 4.53, "resistivity_times_mean_free_path_along_best_axis_1e-16_ohm_m2": 9.56, "resistivity_times_mean_free_path_along_worst_axis_1e-16_ohm_m2": 16.9, "spin_polarisation_of_current_percent": 11}, "structure": {"cell": {"a": 3.979, "c": 15.926}, "sites": [["Co", "1a", 0, 0, 0], ["Pt", "1c", 0.5, 0.5, 0], ["Pt", "1d", 0.5, 0.5, 0.5], ["Pt", "2h", 0.5, 0.5, 0.2452], ["Pt", "4i", 0, 0.5, 0.1167], ["Pt", "4i", 0, 0.5, 0.3727], ["In", "1b", 0, 0, 0.5], ["In", "2g", 0, 0, 0.2456]], "relaxed_in": "r²SCAN", "starting_structure": "a calculated one from the Alexandria database"}, "ground_state": {"method": "r²SCAN", "program": "dft", "energy_above_hull_meV_per_atom": 8, "magnetic_order": "ferromagnetic", "kind_of_order_is_decided_in_this_method": false}, "notes_on_the_results": {"notes": ["The plasma frequency is 4.53 eV in the ab plane and 3.23 along c, with a root mean square of 4.15.", "The resistivity times λ is 9.56 × 10⁻¹⁶ Ω m² in the ab plane and 16.9 along c, with a harmonic mean of 11.2.", "The mean plasma frequency is 3.08 eV for the majority spin and 2.77 eV for the minority spin, which add in squares. In these sums the two spins have 0.41 and 0.41 states per eV and atom, with root-mean-square velocities of 3.74 and 3.37 × 10⁵ m/s. With one relaxation time, the current's spin polarisation is 11%, in favour of the majority spin.", "The remaining notes are on the crystal's structure and ground state.", "The magnetic order is undecided, since the lowest states are too close to rank with confidence."]}, "run_times": {"this_property": ["r²SCAN single point with band energies, 32 runs (16 atoms, 1,152 k-points, spin-polarised): from 53 s (bands at 298 k-points) to 3.6 min (bands at 262 k-points) on 16 vCPUs, summing to 63 min.", "BoltzTraP2, band interpolation and Boltzmann transport, 5 runs (16 atoms): from 7 s (28 bands, 40 irreducible k-points) to 23 s (28 bands, 1,309 irreducible k-points) on 4 vCPUs (AMD EPYC), summing to 54 s.", "BoltzTraP2, band interpolation and Boltzmann transport (16 atoms, 29 bands, 3,570 irreducible k-points): 1.7 min on 32 vCPUs (AMD EPYC).", "Together these used 18 vCPU-hours."]}}